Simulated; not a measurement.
{"formula": "Sr2RhPdAl4", "space_group": "Amm2", "property": "plasma frequency and Fermi velocity", "method": {"name": "r²SCAN", "program": "The DFT code and BoltzTraP2 26.3.1", "known_error": "In our tests on 28 metals, its plasma frequencies missed the measured ones by 13% in the median and were mostly too high, most of all in the magnets Fe and FeSn, at 1.7 and 2.6 times the measured."}, "notes": ["BoltzTraP2 interpolated the bands from 1400 irreducible k-points. The sums over the Fermi surface are at 300 K, without spin–orbit coupling. The plasma frequency is Drude's, unscreened. All electrons are taken to have one mean free path λ, which isn't calculated. Correlations that make electrons heavier are left out."], "structure": {"cell": {"a": 7.378, "b": 4.243, "c": 11.401}, "sites": [["Sr", "2a", 0, 0, 0], ["Sr", "2b", 0.5, 0, 0.0931], ["Rh", "2a", 0, 0, 0.2647], ["Pd", "2b", 0.5, 0, 0.8259], ["Al", "4c", 0.1838, 0, 0.7305], ["Al", "4c", 0.308, 0, 0.3618]], "relaxed_in": "r²SCAN", "starting_structure": "a calculated one from the Open Quantum Materials Database"}, "values": {"plasma_frequency_eV": 4.11, "rms_fermi_velocity_1e5_m_per_s": 5.67, "resistivity_times_mean_free_path_1e-16_ohm_m2": 17.6, "lowest_plasma_frequency_eV": 3.18, "highest_plasma_frequency_eV": 4.76, "resistivity_times_mean_free_path_along_best_axis_1e-16_ohm_m2": 14.1, "resistivity_times_mean_free_path_along_worst_axis_1e-16_ohm_m2": 24.5}, "ground_state": {"method": "r²SCAN", "program": "dft", "energy_above_hull_meV_per_atom": 13, "magnetic_order": "none"}, "notes_on_the_results": {"notes": ["The plasma frequency is 4.76 eV along b, 4.25 along a and 3.18 along c, with a root mean square of 4.11. On their own k-mesh, these sums have 0.45 states per eV and atom at the Fermi level.", "The resistivity times λ is 14.1 × 10⁻¹⁶ Ω m² along b, 17.1 along a and 24.5 along c, with a harmonic mean of 17.6."]}, "run_times": {"this_property": ["r²SCAN single point with band energies (8 atoms, 240 k-points, bands at 83 k-points): 25 s on 4 vCPUs (AMD EPYC).", "r²SCAN single point with band energies, 6 runs (8 atoms, 240 k-points): from 10 s (bands at 228 k-points) to 36 s (bands at 1,400 k-points) on 16 vCPUs (AMD EPYC), summing to 1.7 min.", "BoltzTraP2, band interpolation and Boltzmann transport, 4 runs (8 atoms, 5 bands): from 4 s (83 irreducible k-points) to 12 s (1,400 irreducible k-points) on 4 vCPUs (Intel Xeon), summing to 26 s.", "Together these used 31 vCPU-minutes."]}}